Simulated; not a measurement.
{"formula": "CuC3NH4I", "space_group": "P-1", "property": "point defect", "of": {"defect": "C vacancy", "site": ["C", "2i", 0.4131, 0.3055, 0.0239]}, "method": {"name": "r²SCAN+rVV10 supercell at one k-point, searched from several starting structures in PBEsol, corrected for its size, and set against HSE06's band edges", "program": "VASP 6.6.1, with our DFT code for the band edges and the permittivity, and pydefect 0.10.1 for the correction"}, "notes": ["Charges from +2 to −2 were calculated, in a supercell of 100 atoms whose images lie 10.3 Å apart. There, at one mean-value k-point, away from Γ, VASP relaxed 15 defect structures with PBEsol, and then, with r²SCAN+rVV10, the best at each charge that the defect held. A relaxation stops, often at its first step in the second functional, once it is predicted to gain under 4 meV more in the first or 8 meV in the second, and that gain is counted. One that runs out of steps may have up to 50 meV left. The size correction (after Kumagai and Oba) uses a static permittivity of 4.2 to 5.9 by axis. Of two sites it is on the one that is lowest at a charge of 0, by 1.09 eV in PBEsol. Its other charges were started only there, and on another site its levels may differ.", "Only the nearest neighbours are listed, so longer bonds may be left out.", "The remaining notes are on the crystal's structure and ground state.", "Another structure of this formula may hold other molecules, as an isomer does, and then isn't a form of the same compound.", "r²SCAN binds monovalent Cu in halides too weakly against divalent Cu and the metal, by 0.3 to 0.5 eV for each Cu atom in our tests against measurement. So it makes the real CuCl, CuBr and CuI unstable, and halides with less Cu too stable.", "r²SCAN+rVV10 puts Cu's and Ag's filled d levels too high, so such a compound's gap is typically 0.6 to 1.1 eV too narrow, and can close."], "caution": "Some of these results are doubtful; see the notes after them.", "values": {"stable_charges": null, "transition_levels": null, "formation_energy_with_fermi_level_at_valence_band_top_eV": null, "formation_energy_with_fermi_level_in_mid_gap_eV": null}, "structure": {"cell": {"a": 4.204, "b": 7.983, "c": 8.173, "alpha": 111.43, "beta": 102.87, "gamma": 93.07}, "sites": [["N", "2i", 0.1155, 0.1502, 0.1651], ["H", "2i", 0.1502, -0.0078, 0.7299], ["H", "2i", 0.2705, 0.4176, 0.032], ["H", "2i", 0.3819, 0.6455, 0.8532], ["H", "2i", 0.5077, 0.2731, 0.9037], ["Cu", "2i", 0.2769, 0.3587, 0.404], ["C", "2i", 0.0817, 0.9958, 0.8513], ["C", "2i", 0.1998, 0.1461, 0.0137], ["C", "2i", 0.4131, 0.3055, 0.0239], ["I", "2i", 0.1716, 0.6832, 0.407]], "relaxed_in": "r²SCAN+rVV10", "starting_structure": "a measured one from the Crystallography Open Database"}, "ground_state": {"method": "r²SCAN+rVV10", "program": "our DFT code", "energy_above_hull_meV_per_atom": 189, "magnetic_order": "none"}, "notes_on_the_results": {"notes": ["The band edges are HSE06's, by our DFT code, 2.0 eV apart. Aligned by the mean electrostatic potential, HSE06's valence-band top lies 0.64 eV below r²SCAN+rVV10's, and its conduction-band bottom 0.26 eV above r²SCAN+rVV10's, whose gap is 1.12 eV with the supercell's settings. These values leave out spin–orbit coupling, which narrows the ground state's gap by 0.06 eV. Unless it is said below, a deep level stays put while those edges move, so its depth changes by that edge's shift.", "The defect's levels aren't settled, since at a charge of +2 a run didn't finish or didn't settle.", "The study goes on without counting those runs of the defect, so none of the numbers below is settled. That leaves no calculated state at a charge of +2, though one there may be stable. It may lie far lower, so any formation energy below may be far too high, and any charge beyond those that were calculated is a guess. The states that are counted give no level in the gap.", "At a charge of 0, one H atom nearby moves 1.0 Å, and then has 1 H at 0.75 Å, while 2 other H atoms move 0.8 to 1.0 Å, and 4 atoms have between them formed 1 H–H bond of 0.75 Å and 1 C–H bond of 1.08 Å.", "Formation energy, not settled: 0.99 eV with the Fermi level in mid-gap (0.99 eV at the valence-band top and 0.99 eV at the conduction-band bottom), with a chemical potential, counted from the element at 0 K, of 0.00 eV for C, in equilibrium with elemental C, N₂ gas at 1000 K and 1 bar, solid NH₄I from the Materials Project and solid CH₄ from the Materials Project. By these energies the crystal can't form from H₂, I₂ and N₂ at 1000 K and 1 bar (−0.71 eV for H, −1.06 eV for I and −1.03 eV for N), so, of the growths that its competing phases allow, the one that needs the least of those gases is taken, whether or not it is the best. These energies put the crystal 189 meV per atom above its competing phases of other formulas, so it is taken as level with them, which narrows the chemical potentials' range or fixes them.", "At a charge of +2 at least one starting structure didn't settle, or rearranged the whole cell, and is left out. It didn't settle on every site, so a lower one may have been missed.", "The remaining notes are on the crystal's structure and ground state.", "Its volume ends 6% smaller than in the measured structure from which it began. The calculation leaves out thermal and zero-point expansion.", "Another structure of this formula, a measured one (COD 7217320) in space group Pcca, lies 5 meV per atom below the crystal."], "on_the_method": {"known_error": "This sort of defect wasn't checked systematically, but donors' levels deeper than 0.1 eV were 0.4 eV from measured ones on average, and anion vacancies' 0.6 eV; formation energies were 0.5 eV off for Schottky and Frenkel pairs, nearly all in halides, and a like calculation of neutral oxygen vacancies was 0.8 eV off."}}, "run_times": {"this_property": ["Our DFT code, r²SCAN single point (20 atoms, 48 k-points): 27 s on 4 vCPUs (Intel Xeon).", "Our DFT code, r²SCAN single point (20 atoms, 168 k-points): 22 s on 16 vCPUs (Intel Xeon).", "Our DFT code, r²SCAN single point with band energies, 4 runs (20 atoms): from 8 s (48 k-points, bands at 30 k-points) to 12 s (48 k-points, bands at 170 k-points) on 16 vCPUs (Intel Xeon), summing to 41 s.", "Our DFT code, HSE06 single point with band energies (20 atoms, 72 k-points, bands at 6 k-points): 5.3 min on 16 vCPUs (Intel Xeon).", "Our DFT code, r²SCAN DFPT Γ-point phonons, permittivity and Born charges with their ground state (20 atoms, 112 k-points, further k-points of its own for the field's response): 2.0 min on 16 vCPUs (Intel Xeon).", "pydefect, finite-size charge corrections, 11 runs: 2 to 3 s each on 4 vCPUs, summing to 28 s.", "Its runs, timed or not, include those on the perfect crystal, and any on an element, but not those behind its hull of competing phases."]}}